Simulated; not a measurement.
{"formula": "Ca2PdAu", "space_group": "Fm-3m", "property": "plasma frequency and Fermi velocity", "method": {"name": "r²SCAN", "program": "The DFT code and BoltzTraP2 26.3.1", "known_error": "In our tests on 28 metals, its plasma frequencies missed the measured ones by 13% in the median and were mostly too high, most of all in the magnets Fe and FeSn, at 1.7 and 2.6 times the measured."}, "notes": ["BoltzTraP2 interpolated the bands from 195 irreducible k-points. The sums over the Fermi surface are at 300 K, without spin–orbit coupling. The plasma frequency is Drude's, unscreened. All electrons are taken to have one mean free path λ, which isn't calculated. Correlations that make electrons heavier are left out."], "caution": "The crystal's structure or ground state is in some doubt; see the notes after the results.", "values": {"plasma_frequency_eV": 5.62, "rms_fermi_velocity_1e5_m_per_s": 7.15, "resistivity_times_mean_free_path_1e-16_ohm_m2": 12.8}, "structure": {"cell": {"a": 7.121}, "sites": [["Ca", "8c", 0.25, 0.25, 0.25], ["Pd", "4a", 0, 0, 0], ["Au", "4b", 0.5, 0.5, 0.5]], "relaxed_in": "r²SCAN", "starting_structure": "a calculated one from the Open Quantum Materials Database"}, "ground_state": {"method": "r²SCAN", "program": "dft", "energy_above_hull_meV_per_atom": 37, "magnetic_order": "none"}, "notes_on_the_results": {"notes": ["On their own k-mesh, these sums have 0.53 states per eV and atom at the Fermi level.", "The remaining notes are on the crystal's structure and ground state.", "The crystal lies 37 meV per atom above another structure of this formula, one from Alexandria in space group P2_1/m."]}, "run_times": {"this_property": ["r²SCAN single point with band energies, 5 runs (4 atoms, 8×8×8 k-mesh): from 9 s (bands at 35 k-points) to 12 s (bands at 320 k-points) on 4 vCPUs (AMD EPYC), summing to 56 s.", "BoltzTraP2, band interpolation and Boltzmann transport, 3 runs (4 atoms, 3 bands): from 7 s (35 irreducible k-points) to 7 s (195 irreducible k-points) on 4 vCPUs (AMD EPYC), summing to 21 s.", "Together these used 5.1 vCPU-minutes."]}}